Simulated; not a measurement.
{"formula": "Ir3Zn5", "space_group": "Cmmm", "property": "plasma frequency and Fermi velocity", "method": {"name": "r²SCAN", "program": "The DFT code and BoltzTraP2 26.3.1", "known_error": "In our tests on 28 metals, its plasma frequencies missed the measured ones by 13% in the median and were mostly too high, most of all in the magnets Fe and FeSn, at 1.7 and 2.6 times the measured."}, "notes": ["BoltzTraP2 interpolated the bands from 778 irreducible k-points. The sums over the Fermi surface are at 300 K, without spin–orbit coupling. The plasma frequency is Drude's, unscreened. All electrons are taken to have one mean free path λ, which isn't calculated. Correlations that make electrons heavier are left out."], "structure": {"cell": {"a": 7.227, "b": 7.559, "c": 4.002}, "sites": [["Ir", "2a", 0, 0, 0], ["Ir", "4j", 0, 0.2821, 0.5], ["Zn", "2b", 0.5, 0, 0], ["Zn", "4e", 0.25, 0.25, 0], ["Zn", "4h", 0.2223, 0, 0.5]], "relaxed_in": "r²SCAN", "starting_structure": "a calculated one from the Alexandria database"}, "values": {"plasma_frequency_eV": 4.63, "rms_fermi_velocity_1e5_m_per_s": 5.66, "resistivity_times_mean_free_path_1e-16_ohm_m2": 13.9, "lowest_plasma_frequency_eV": 3.93, "highest_plasma_frequency_eV": 5.04, "resistivity_times_mean_free_path_along_best_axis_1e-16_ohm_m2": 12.1, "resistivity_times_mean_free_path_along_worst_axis_1e-16_ohm_m2": 17.0}, "ground_state": {"method": "r²SCAN", "program": "dft", "energy_above_hull_meV_per_atom": 49, "magnetic_order": "none"}, "notes_on_the_results": {"notes": ["The plasma frequency is 5.04 eV along a, 4.85 along c and 3.93 along b, with a root mean square of 4.63. On their own k-mesh, these sums have 0.35 states per eV and atom at the Fermi level.", "The resistivity times λ is 12.1 × 10⁻¹⁶ Ω m² along a, 13.6 along c and 17.0 along b, with a harmonic mean of 13.9."]}, "run_times": {"this_property": ["r²SCAN single point with band energies (8 atoms, 448 k-points, bands at 124 k-points): 20 s on 4 vCPUs (AMD EPYC).", "r²SCAN single point with band energies, 4 runs (8 atoms, 448 k-points): from 7 s (bands at 300 k-points) to 12 s (bands at 320 k-points) on 16 vCPUs (AMD EPYC), summing to 41 s.", "BoltzTraP2, band interpolation and Boltzmann transport, 3 runs (8 atoms, 6 bands): from 7 s (124 irreducible k-points) to 9 s (778 irreducible k-points) on 4 vCPUs (AMD EPYC), summing to 23 s.", "Together these used 14 vCPU-minutes."]}}